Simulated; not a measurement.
{"material": "amorphous Ta₇₃Hf₁₉Nb₈ oxide", "nominal_atomic_percent": {"Hf": 5.58, "Nb": 2.35, "O": 70.63, "Ta": 21.44}, "how_its_cells_were_made": "The learned potential PET-MAD-S 1.6 cooled 6 melts of about 101 atoms (starting temperature 4100 to 4500 K) at 90 to 99 K/ps, with its pressure corrected to DFT's, to 45% of their starting temperature, and then to 300 K in a few ps. VASP, in r²SCAN+rVV10 without spin, then relaxed each glass's atoms and volume at 0 K. Springs kept the hot anions from pairing. So fast a quench leaves more disorder than a real glass has, and the composition may really crystallise or unmix.", "cell": "Number 5 of 5. One cell's values scatter about the glass's.", "atoms_in_the_cell": {"Hf": 5, "Nb": 3, "O": 70, "Ta": 21}, "structure": {"method": "A learned potential's quench, last relaxed in r²SCAN+rVV10 by our DFT code.", "cubic_cell_side_angstrom": 11.168, "positions_angstrom": {"Hf": [[0.26, 10.64, 3.85], [6.18, 6.86, 2.68], [1.71, 8.88, 6.7], [10.14, 8.04, 5.67], [9.4, 5.92, 11.16]], "Nb": [[8.91, 4.32, 7.37], [0.5, 1.88, 6.57], [8.78, 0.77, 8.52]], "O": [[8.86, 1.82, 10.02], [4.36, 1.56, 1.18], [9.04, 2.91, 3.6], [9.19, 6.79, 4.29], [4.42, 3.7, 9.03], [1.77, 1.18, 7.68], [1.82, 6.0, 1.78], [4.11, 10.59, 2.78], [0.82, 7.18, 5.49], [10.62, 7.48, 0.97], [5.72, 9.34, 7.59], [6.66, 2.36, 2.0], [4.26, 1.96, 4.19], [6.13, 2.23, 10.5], [2.8, 10.29, 5.57], [4.55, 4.52, 6.24], [10.43, 8.8, 3.52], [8.02, 7.17, 0.96], [10.25, 0.84, 7.26], [2.39, 1.95, 10.12], [4.66, 8.93, 9.91], [11.03, 8.29, 7.6], [2.48, 9.76, 8.29], [8.83, 1.31, 1.3], [0.43, 10.83, 9.92], [1.98, 9.23, 3.33], [0.82, 9.31, 0.8], [2.92, 10.74, 11.03], [7.3, 5.26, 3.01], [10.82, 3.65, 6.94], [5.58, 9.51, 4.89], [5.39, 6.26, 9.67], [8.22, 8.61, 6.25], [9.51, 5.24, 9.06], [2.82, 6.59, 10.42], [6.7, 1.11, 4.17], [0.62, 1.2, 4.89], [1.32, 5.85, 7.82], [8.24, 4.26, 0.24], [9.74, 5.61, 2.15], [9.5, 7.66, 9.84], [3.36, 7.91, 5.84], [4.35, 0.63, 9.23], [9.27, 10.27, 9.34], [6.22, 6.88, 4.81], [0.24, 5.83, 10.54], [1.91, 3.37, 5.94], [7.02, 0.31, 8.2], [2.54, 5.51, 5.03], [7.04, 4.73, 8.07], [3.05, 8.29, 0.99], [0.77, 8.12, 9.83], [8.29, 4.65, 5.63], [8.47, 2.58, 7.56], [4.81, 6.04, 1.33], [6.75, 10.93, 2.1], [2.47, 3.6, 3.11], [3.54, 3.91, 0.46], [9.51, 0.06, 3.77], [1.25, 0.32, 2.26], [10.12, 6.11, 6.83], [6.81, 10.23, 10.61], [5.72, 8.33, 1.11], [4.24, 7.49, 3.57], [5.28, 6.79, 7.0], [4.52, 4.91, 3.68], [9.19, 9.57, 0.88], [10.87, 4.77, 4.51], [7.6, 8.45, 2.94], [0.2, 9.75, 5.68]], "Ta": [[8.27, 1.26, 3.13], [5.62, 10.43, 9.12], [3.68, 9.32, 4.28], [7.28, 9.45, 1.12], [6.41, 8.39, 6.12], [5.29, 1.1, 2.76], [4.13, 2.44, 10.52], [4.45, 7.39, 10.93], [1.38, 7.34, 0.38], [2.39, 10.22, 1.55], [10.41, 9.29, 10.52], [0.77, 5.26, 5.94], [3.4, 3.53, 4.77], [2.12, 0.13, 9.34], [3.29, 4.92, 1.99], [4.31, 6.33, 5.26], [8.96, 4.79, 3.82], [7.7, 2.51, 0.28], [9.36, 7.59, 2.52], [5.3, 5.12, 8.16], [10.98, 6.62, 8.68]]}}, "density": {"method": "The volume that VASP's r²SCAN+rVV10 gave after the learned potential's quench.", "known_error": "It was 4% from the measured density (root mean square) in 45 oxide glasses and dense films.", "g_per_cm3": 7.26}, "thermal_conductivity": {"method": "Calculated by the harmonic theory of Allen and Feldman, in r²SCAN+rVV10 without spin, by our plane-wave PAW DFT code. That relaxed the cell's atoms again at its volume, to 0.003 eV/Å, and found its force constants by perturbation theory, at 500 eV and Γ. They were interpolated to 4×4×4 wavevectors, with the long-ranged forces of the Born charges. A mode's diffusivity sums its couplings to the others by the heat flux, and we gave that sum's delta function a Gaussian's standard deviation of 1.2 meV, which is four spacings of the lower half of the modes. The modes have Bose–Einstein statistics, and the structure is frozen at every temperature. Anharmonicity, the long free paths of sound waves, any electrons' heat and a film's interfaces are left out.", "known_error": "It usually reads low, and it failed its check on films. For about 55 bulk oxide glasses at room temperature, it gave a median 0.8 of the measured value, and 0.65 to 1.1 for eight in ten. About a quarter of those were measured as diffusivities, which we multiplied by our own heat capacities. For 19 oxide and nitride films the median was 0.8 too, but that range was 0.5 to 1.6, and it predicted the changes between one laboratory's films no better than assuming none. In–Zn and In–Ga–Zn oxides read 0.45 to 0.75, and no oxide of Hf or Zr could be checked. Other temperatures are nearly unchecked, and the cold values can be much lower still, as Si₃N₄'s was at 100 K.", "at_300_k_w_per_m_k": 0.623, "along_x_y_and_z_at_300_k_w_per_m_k": [0.614, 0.586, 0.671], "by_temperature_w_per_m_k": {"100 K": 0.311, "150 K": 0.424, "200 K": 0.511, "250 K": 0.575, "300 K": 0.623, "400 K": 0.687, "500 K": 0.723, "600 K": 0.746}}, "dielectric_response": {"method": "Perturbation theory in r²SCAN+rVV10 by our DFT code, on a shifted 2×2×2 mesh, with the ions' part from the harmonic modes at Γ. One soft mode can dominate that part in a cell.", "known_error": "These weren't themselves checked against measurements. In 356 oxide cells both constants were a median 2% above those of a method in VASP, whose static constant erred by about 25% against measured oxides. That one was 1.6 to 1.8 times too high for five of nine films with much La or Zr, and only 0.4 to 0.6 of the four highest measured constants, those of Nb₂O₅, SrTa₂O₆, LaLuO₃ and a bismuth borate.", "electronic_dielectric_constant": 4.21, "static_dielectric_constant": 16.8, "mean_born_charges_e": {"Hf": 5.23, "Nb": 6.44, "O": -2.45, "Ta": 6.01}}, "notes_on_the_results": {"remarks": ["One melt gave no relaxation. The relaxation stalled."]}, "run_times": ["r²SCAN+rVV10 relaxation, perturbation theory with a field and Allen–Feldman sums in our DFT code (99 atoms): 698 s on 16 vCPUs (AMD EPYC)."]}